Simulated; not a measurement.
{"formula": "Sr2IrTaO6", "space_group": "C2/m", "property": "elastic stiffness", "method": {"name": "r²SCAN, from the stresses under small strains with the atoms relaxed, at 0 K", "program": "dft", "known_error": "In our tests of r²SCAN on semiconductors and insulators without moments, the bulk modulus was typically 6% from the measured one (167 crystals), and the shear modulus 4%, mostly too high (57)."}, "notes": ["The values leave out spin–orbit coupling.", "The remaining notes are on the crystal's structure and ground state.", "In our tests on compounds of Rh, Ir, Pd, Pt or Au with oxygen or a halogen, the gap in r²SCAN was typically 30 to 50% narrower than HSE06's, which may itself be too wide.", "With spin–orbit coupling a gap in r²SCAN is usually too narrow, so it needn't be nearer the real one than the gap without."], "caution": "Some of these results are doubtful; see the notes after them.", "structure": {"cell": {"a": 9.76, "b": 5.602, "c": 5.682, "beta": 125.62}, "sites": [["Sr", "4i", 0.2514, 0, 0.7546], ["Ir", "2a", 0, 0, 0], ["Ta", "2d", 0, 0.5, 0.5], ["O", "4i", 0.2545, 0, 0.3111], ["O", "8j", 0.0298, 0.2529, 0.7742]], "relaxed_in": "r²SCAN", "starting_structure": "a calculated one, made by putting other elements into a structure from the Materials Project or the Crystallography Open Database and relaxing it with the learned potential PET-OMat"}, "values": {"bulk_modulus_GPa": null, "shear_modulus_GPa": null, "young_modulus_GPa": null, "poisson_ratio": null, "elastically_stable": null, "elastic_constants_GPa": null, "density_g_per_cm3": 8.48}, "ground_state": {"method": "r²SCAN", "program": "dft", "energy_above_hull_meV_per_atom": 11, "magnetic_order": "none"}, "notes_on_the_results": {"notes": ["A strain of about 1% moves atoms by up to 0.28 Å, too far for the stresses to be taken as linear in it, so there are no reliable elastic constants. The crystal is very soft along that motion, or unstable. Atoms of the site O2, counting that element's sites in the structure's order, move furthest, one of them roughly along [1−10], under the strain ε₅ = +1.5%, ε₆ = +1.5% (x along a and y in the plane of a and b).", "A linear fit to the stresses all the same gives, in GPa, C₁₁ = 284, C₁₂ = 126, C₁₃ = 170, C₂₂ = 286, C₂₃ = 147, C₃₃ = 282, C₄₄ = 46.0, C₅₅ = 84.4, C₆₆ = 29.9, C₁₅ = 10.3, C₂₅ = −36.5, C₃₅ = 8.2, C₄₆ = −40.4 (atoms relaxed under strains of about 1%, x along a and y in the plane of a and b). By those the crystal would be mechanically unstable, but such a fit can't show that it is. These numbers may be far off, and don't count as results."]}, "run_times": {"this_property": ["r²SCAN relaxation in a fixed cell for the elastic constants, 8 runs (10 atoms, 5×5×5 k-mesh): from 8 s (4 steps) to 16 s (7 steps) on 16 vCPUs (AMD EPYC), summing to 1.7 min."]}}